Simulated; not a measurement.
{"formula": "Nd4N2Se3", "space_group": "C2/c", "property": "phonon spectrum", "method": {"name": "harmonic phonons by finite displacements in r²SCAN", "program": "Our DFT code for the forces and phonopy 4.13 for the interpolation, with our own scripts for the force constants and sums", "known_error": "In our tests of r²SCAN on insulators without moments, the highest optical frequency at Γ, without any longitudinal shift, was typically 1.3% from the measured one (91 crystals) and the entropy at 298 K 1.2% (62), with nine in ten within about 6 and 4%, but one soft polar mode was 30% too low."}, "notes": ["The force constants are from frozen waves at 6 distinct wavevectors, on a superlattice that is at least 12 Å across.", "The LO–TO splitting is from Born charges and ε∞ found by perturbation theory in our DFT code with r²SCAN.", "The sums over the modes are given whether or not the crystal survives to each temperature, and leave out anharmonicity and thermal expansion.", "The sums also lack the part of the 4f electrons that are held in the core.", "An instability between the calculated wavevectors could be missed, as could a weak one to a uniform strain.", "The Debye temperature is that of a Debye spectrum with the same mean frequency, and can lie far from the usual one, which rests on the sound waves.", "The dispersion's lines are in the reciprocal axes of the conventional cell, and run from Γ up to the wave that doubles the primitive cell. A point with * is interpolated, which is least sure for the lowest branches, and can make a real mode imaginary. At ζ = 0 the longitudinal modes have their shift for that direction.", "Wavevectors q are in the reciprocal axes of the conventional cell.", "Our tests of these vibrations against measurement had no crystal with a partly filled 4f shell in the core.", "The remaining notes are on the crystal's structure and ground state.", "Nd is calculated as trivalent, with its 4f electrons held in the core, so their moment and levels are left out. Its PAW file is pslibrary's, regenerated with an added f projector that was set by agreement with VASP.", "The gap in r²SCAN is typically 20 to 30% too narrow, by our tests."], "structure": {"cell": {"a": 13.135, "b": 10.214, "c": 6.48, "beta": 90.13}, "sites": [["Nd", "8f", 0.1264, 0.1838, 0.4707], ["Nd", "8f", 0.165, 0.4206, 0.9279], ["N", "8f", 0.2057, 0.3763, 0.5849], ["Se", "4e", 0, 0.4038, 0.25], ["Se", "8f", 0.1154, 0.1314, 0.9644]], "relaxed_in": "r²SCAN", "starting_structure": "a measured one from the Crystallography Open Database"}, "values": {"has_imaginary_modes": false, "highest_frequency_cm-1": 575, "optical_frequencies_at_gamma_cm-1": [67, 71, 72, 75, 75, 79, 85, 85, 87, 92, 94, 96, 96, 97, 98, 112, 119, 126, 128, 128, 131, 133, 134, 134, 138, 139, 145, 150, 150, 153, 154, 155, 160, 162, 178, 186, 188, 194, 202, 385, 391, 396, 399, 401, 474, 474, 479, 486, 495, 543, 573], "frequencies_at_zone_boundary_cm-1": {"q = (1/2, 1/2, 0)": [40, 44, 52, 56, 64, 67, 76, 77, 78, 79, 88, 90, 92, 94, 96, 100, 106, 106, 109, 111, 121, 126, 128, 129, 133, 137, 137, 142, 142, 146, 148, 151, 152, 153, 161, 163, 170, 173, 183, 191, 200, 201, 389, 390, 394, 397, 445, 448, 475, 492, 504, 516, 568, 572], "q = (1, 0, 0)": [46, 47, 52, 58, 65, 66, 74, 78, 83, 85, 86, 86, 88, 88, 94, 94, 106, 107, 120, 122, 124, 126, 126, 127, 132, 134, 137, 137, 141, 142, 143, 153, 156, 158, 161, 164, 169, 171, 175, 194, 199, 212, 382, 393, 395, 396, 404, 469, 478, 485, 487, 555, 556, 571], "q = (0, 0, 1/2)": [52, 52, 56, 56, 70, 70, 76, 76, 87, 87, 89, 89, 93, 93, 99, 99, 107, 107, 118, 118, 120, 120, 123, 123, 136, 136, 142, 142, 145, 145, 146, 146, 148, 148, 156, 156, 177, 177, 190, 190, 202, 202, 386, 386, 397, 397, 457, 457, 476, 476, 507, 507, 558, 558], "q = (1/2, 1/2, 1/2)": [56, 60, 61, 62, 68, 70, 74, 76, 78, 88, 90, 92, 96, 99, 101, 102, 104, 107, 115, 118, 120, 123, 126, 128, 131, 136, 137, 138, 139, 145, 146, 148, 154, 156, 159, 164, 166, 176, 184, 191, 194, 200, 393, 395, 397, 399, 428, 439, 468, 488, 513, 520, 560, 568], "q = (1, 0, 1/2)": [57, 57, 68, 68, 72, 72, 80, 80, 82, 82, 92, 92, 95, 95, 102, 102, 104, 104, 110, 110, 120, 120, 129, 129, 133, 133, 139, 139, 147, 147, 151, 151, 154, 154, 156, 156, 167, 167, 191, 191, 195, 195, 387, 387, 397, 397, 451, 451, 476, 476, 503, 503, 570, 570]}, "dispersion_cm-1": {"(ζ, 0, 0)": {"ζ = 0": [0, 0, 0, 67, 71, 72, 75, 75, 79, 85, 85, 87, 92, 93, 96, 97, 97, 98, 112, 121, 128, 128, 128, 131, 133, 134, 134, 138, 139, 149, 150, 150, 153, 155, 160, 162, 175, 178, 188, 194, 202, 203, 385, 391, 397, 399, 401, 474, 477, 479, 487, 543, 558, 573], "ζ = 1/2*": [29, 31, 51, 60, 65, 69, 73, 76, 80, 81, 84, 88, 88, 93, 94, 95, 99, 105, 119, 122, 124, 127, 128, 129, 132, 135, 137, 138, 139, 147, 148, 152, 153, 156, 160, 164, 168, 178, 183, 193, 201, 207, 383, 393, 396, 396, 402, 474, 475, 482, 487, 549, 556, 573], "ζ = 1": [46, 47, 52, 58, 65, 66, 74, 78, 83, 85, 86, 86, 88, 88, 94, 94, 106, 107, 120, 122, 124, 126, 126, 127, 132, 134, 137, 137, 141, 142, 143, 153, 156, 158, 161, 164, 169, 171, 175, 194, 199, 212, 382, 393, 395, 396, 404, 469, 478, 485, 487, 555, 556, 571]}, "(0, ζ, 0)": {"ζ = 0": [0, 0, 0, 67, 71, 72, 75, 76, 80, 85, 85, 87, 92, 94, 96, 97, 97, 98, 112, 119, 126, 128, 128, 133, 134, 134, 138, 139, 142, 145, 150, 153, 154, 155, 160, 160, 172, 178, 186, 188, 194, 202, 385, 391, 399, 401, 450, 474, 475, 480, 495, 537, 543, 573], "ζ = 1/2*": [31, 40, 60, 61, 64, 70, 72, 72, 80, 81, 85, 88, 89, 94, 97, 103, 105, 109, 113, 116, 117, 126, 127, 131, 132, 136, 139, 139, 142, 143, 148, 151, 153, 157, 161, 163, 164, 177, 178, 190, 198, 203, 389, 390, 391, 400, 441, 459, 470, 494, 503, 522, 562, 575], "ζ = 1": [46, 47, 52, 58, 65, 66, 74, 78, 83, 85, 86, 86, 88, 88, 94, 94, 106, 107, 120, 122, 124, 126, 126, 127, 132, 134, 137, 137, 141, 142, 143, 153, 156, 158, 161, 164, 169, 171, 175, 194, 199, 212, 382, 393, 395, 396, 404, 469, 478, 485, 487, 555, 556, 571]}, "(0, 0, ζ)": {"ζ = 0": [0, 0, 0, 67, 72, 75, 75, 79, 82, 85, 87, 92, 93, 96, 96, 97, 98, 100, 112, 119, 128, 128, 129, 131, 133, 134, 138, 139, 142, 150, 150, 150, 153, 154, 155, 160, 162, 178, 188, 188, 194, 202, 385, 391, 397, 401, 443, 474, 479, 486, 487, 524, 543, 573], "ζ = 1/4*": [29, 29, 48, 68, 69, 70, 73, 82, 82, 84, 86, 89, 93, 93, 98, 103, 106, 106, 112, 114, 122, 124, 127, 128, 134, 138, 141, 141, 142, 142, 147, 149, 151, 154, 157, 161, 170, 175, 184, 195, 195, 202, 385, 391, 394, 400, 446, 472, 479, 482, 487, 520, 549, 568], "ζ = 1/2": [52, 52, 56, 56, 70, 70, 76, 76, 87, 87, 89, 89, 93, 93, 99, 99, 107, 107, 118, 118, 120, 120, 123, 123, 136, 136, 142, 142, 145, 145, 146, 146, 148, 148, 156, 156, 177, 177, 190, 190, 202, 202, 386, 386, 397, 397, 457, 457, 476, 476, 507, 507, 558, 558]}}, "density_of_states": {"bin_width_cm-1": 40, "percent_of_modes": [1, 14, 22, 28, 11, 2, 0, 0, 0, 7, 2, 4, 5, 2, 3]}, "mean_frequency_cm-1": 197, "mean_frequency_by_element_cm-1": {"Nd": 122, "N": 451, "Se": 126}, "debye_temperature_of_the_mean_frequency_K": 377, "widest_gap_cm-1": 170, "branch_groups": [{"branches": 42, "range_cm-1": [0, 212], "kinetic_energy_percent": {"Nd": 56, "Se": 43}}, {"branches": 12, "range_cm-1": [382, 575], "kinetic_energy_percent": {"N": 96}}], "zero_point_energy_meV_per_atom": 36.6, "vibrational_free_energy_meV_per_atom": {"50 K": 36, "100 K": 31, "200 K": 11, "298 K": -19, "600 K": -153, "1000 K": -390}, "vibrational_entropy_J_per_K_mol_atoms": {"50 K": 4.3, "100 K": 12.7, "200 K": 25.2, "298 K": 33.8, "600 K": 50.3, "1000 K": 62.8}, "isochoric_heat_capacity_J_per_K_mol_atoms": {"50 K": 8.4, "100 K": 15.4, "200 K": 20.5, "298 K": 22.5, "600 K": 24.2, "1000 K": 24.7}, "isochoric_specific_heat_at_298_K_J_per_g_K": 0.241, "mean_on_site_force_constant_N_per_m": {"Nd": 159, "N": 175, "Se": 82}, "rms_displacement_along_one_axis_at_298_K_Å": {"Nd": 0.083, "N": 0.085, "Se": 0.096}, "rms_displacement_along_one_axis_at_0_K_Å": {"Nd": 0.035, "N": 0.056, "Se": 0.044}, "rms_displacement_by_axis_at_298_K_Å": {"Nd": {"a": 0.081, "b": 0.078, "c": 0.089}, "N": {"a": 0.084, "b": 0.081, "c": 0.089}, "Se": {"a": 0.088, "b": 0.089, "c": 0.109}}}, "ground_state": {"method": "r²SCAN", "program": "our DFT code", "energy_above_hull_meV_per_atom": 0, "magnetic_order_without_4f_moments": "none"}, "notes_on_the_results": {"notes": ["The optical frequencies at Γ are without the shift of the longitudinal modes, which takes none above the highest.", "The zone's boundary is listed only where a wave doubles the cell. The softest mode there has 78% of its kinetic energy on Nd and 19% on Se, and moves the atoms mostly along c. Nd moves furthest."]}, "run_times": {"this_property": ["Our DFT code, r²SCAN single point (18 atoms, 64 k-points): 48 s on 4 vCPUs (AMD EPYC).", "Our DFT code, r²SCAN single point, 124 runs: from 21 s (18 atoms, 64 k-points) to 2.0 min (36 atoms, 32 k-points) on 16 vCPUs, summing to 1.9 h.", "Our DFT code, r²SCAN DFPT permittivity and Born charges with their ground state (18 atoms, 48 k-points, 288-point k-mesh for the field's response in a reduced basis): 6.8 min on 16 vCPUs (AMD EPYC).", "phonopy, phonon spectrum and thermal properties from given force constants (18 atoms): 3 s on 4 vCPUs (AMD EPYC).", "phonopy, phonon density of states from given force constants (18 atoms): 2 s on 4 vCPUs (AMD EPYC).", "phonopy, phonon dispersion from given force constants (18 atoms): 1 s on 4 vCPUs (AMD EPYC).", "Together these used 31 vCPU-hours."]}}